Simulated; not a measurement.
{"formula": "Sr2InRhO6", "space_group": "P2_1/c", "property": "altermagnetism and spin splitting", "method": {"name": "r²SCAN", "program": "dft", "known_error": "Its classing of a given order agreed with a second analysis for all 137 antiferromagnets in our tests, so it is as sure as the calculated order and structure."}, "notes": ["These values belong to the calculated collinear order, which may well not be the real one, and another order would have others.", "The remaining notes are on the crystal's structure and ground state.", "r²SCAN can choose the wrong magnetic order, or give one to a crystal that really has none."], "caution": "The crystal's structure or ground state is in some doubt; see the notes after the results.", "structure": {"cell": {"a": 5.674, "b": 5.7, "c": 9.81, "beta": 124.75}, "sites": [["Sr", "4e", 0.2566, 0.0327, 0.751], ["In", "2a", 0, 0, 0], ["Rh", "2d", 0.5, 0, 0.5], ["O", "4e", 0.1887, 0.0186, 0.2592], ["O", "4e", 0.2673, 0.702, 0.0336], ["O", "4e", 0.3356, 0.2235, 0.0413]], "relaxed_in": "r²SCAN", "starting_structure": "a calculated one from the Alexandria database"}, "values": {"is_altermagnet": false, "largest_spin_moment_within_a_sphere_μB": 0.93, "best_other_order_less_best_altermagnet_meV_per_magnetic_atom": -11}, "ground_state": {"method": "r²SCAN", "program": "dft", "energy_above_hull_meV_per_atom": 0, "magnetic_order": "antiferromagnetic", "kind_of_order_is_decided_in_this_method": false}, "notes_on_the_results": {"notes": ["In the calculated order, spins are opposed in 2/3 of the Rh–Rh pairs at 5.67 Å and in 2/3 at 5.71 Å. The real crystal's pattern can be another.", "It isn't an altermagnet, since a translation takes one spin's atoms to the other's, which makes the two spins' bands the same at every k-point. Of the orders that were searched, the best altermagnet lies 11 meV per Rh higher. That compares the best order of each sort on the structure and k-points of the search's rougher runs, and so leaves out what each gains by relaxing.", "The remaining notes are on the crystal's structure and ground state.", "The magnetic order is undecided, since the lowest states are too close to rank with confidence.", "Without a U, the gap in r²SCAN of a compound with moments on an open d shell can be several times too narrow.", "The ground state leaves out spin–orbit coupling, which is strong on Rh, and can change or remove the moments, and with them the order and any gap."]}}